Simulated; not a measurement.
{"material": "amorphous Si₁₅Ge₁₂Se₇₃", "nominal_atomic_percent": {"Ge": 12.0, "Se": 73.0, "Si": 15.0}, "how_its_cells_were_made": "A learned potential (a NEP) cooled 6 melts of about 100 atoms (starting temperature 1200 K) at 0.7 K/ps, under 0.3 GPa, and another, PET-MAD, annealed them. VASP, in r²SCAN+rVV10 without spin, then relaxed each glass's atoms and volume at 0 K. The melts were cooled under a load, which was chosen to bring six trial glasses near their measured densities. So fast a quench leaves more disorder than a real glass has, and the composition may really crystallise or unmix.", "cell": "Number 3 of 6. One cell's values scatter about the glass's.", "atoms_in_the_cell": {"Ge": 12, "Se": 73, "Si": 15}, "structure": {"method": "A learned potential's quench, last relaxed in r²SCAN+rVV10 by our DFT code.", "cubic_cell_side_angstrom": 14.56, "positions_angstrom": {"Ge": [[9.84, 8.28, 0.76], [12.0, 2.63, 8.2], [5.98, 4.01, 1.64], [12.58, 14.03, 12.04], [9.82, 5.31, 8.33], [11.67, 13.63, 0.63], [12.44, 13.88, 9.17], [14.5, 8.55, 7.21], [7.39, 10.39, 13.6], [2.11, 5.44, 0.4], [5.84, 1.63, 4.57], [14.52, 7.65, 13.08]], "Se": [[1.25, 7.67, 0.5], [3.07, 1.5, 8.25], [7.15, 3.35, 3.64], [6.01, 12.26, 14.12], [13.37, 9.68, 12.65], [5.62, 10.39, 6.03], [6.19, 8.9, 4.46], [3.47, 1.67, 4.38], [6.37, 1.13, 10.25], [13.11, 9.32, 8.97], [2.92, 13.69, 1.46], [6.6, 8.91, 8.68], [10.74, 0.88, 12.64], [4.28, 2.46, 1.02], [13.47, 6.5, 6.57], [6.71, 1.74, 6.79], [9.34, 11.48, 7.51], [0.77, 5.66, 5.39], [2.86, 12.45, 4.74], [11.63, 12.34, 2.6], [3.55, 13.78, 11.42], [4.99, 1.94, 13.41], [8.42, 6.96, 2.18], [10.35, 4.55, 10.49], [10.75, 3.93, 6.67], [11.09, 10.9, 6.03], [0.63, 9.06, 3.6], [9.36, 7.12, 13.32], [13.97, 4.81, 2.15], [7.46, 5.26, 8.39], [13.48, 12.91, 7.3], [6.87, 6.87, 5.52], [8.57, 10.2, 11.51], [9.15, 10.54, 0.7], [2.22, 8.12, 7.72], [5.13, 6.21, 2.16], [2.98, 5.44, 2.66], [0.44, 10.92, 2.19], [14.38, 14.47, 4.13], [4.73, 10.55, 10.65], [7.29, 13.48, 10.55], [7.41, 4.04, 14.3], [7.63, 8.2, 10.73], [1.3, 7.66, 11.12], [11.06, 0.42, 5.25], [10.75, 4.36, 0.89], [8.47, 11.43, 3.91], [10.63, 0.76, 8.66], [11.88, 1.21, 1.6], [4.13, 4.96, 6.98], [14.05, 0.47, 10.5], [4.1, 10.11, 2.16], [12.08, 8.03, 1.54], [11.64, 12.28, 10.7], [12.57, 3.93, 10.11], [6.13, 14.09, 3.47], [5.77, 8.7, 13.9], [14.02, 2.07, 7.1], [3.78, 5.55, 13.3], [14.36, 10.24, 5.53], [0.57, 3.66, 0.27], [12.97, 5.87, 13.1], [1.09, 11.46, 10.19], [10.08, 7.59, 7.68], [2.44, 10.79, 13.62], [1.3, 4.63, 9.07], [13.64, 13.19, 13.95], [9.7, 9.57, 4.68], [4.84, 13.1, 7.94], [1.49, 2.78, 12.19], [4.85, 3.96, 10.45], [7.63, 12.18, 5.98], [9.77, 13.62, 13.77]], "Si": [[2.05, 5.87, 7.28], [12.22, 14.42, 3.37], [3.83, 14.13, 3.52], [5.23, 0.78, 8.23], [5.17, 12.73, 10.21], [12.47, 5.87, 0.77], [13.2, 0.23, 6.03], [2.54, 11.73, 2.59], [3.56, 3.46, 12.36], [2.91, 11.6, 11.55], [8.91, 5.58, 0.41], [4.55, 10.55, 14.52], [7.8, 7.35, 7.53], [3.36, 3.71, 8.75], [0.03, 9.51, 10.73]]}}, "density": {"method": "The volume that VASP's r²SCAN+rVV10 gave after the learned potential's quench.", "known_error": "It was about 4% under the measured density in 32 chalcogenide glasses and films.", "g_per_cm3": 3.8}, "thermal_conductivity": {"method": "Calculated by the harmonic theory of Allen and Feldman, in r²SCAN+rVV10 without spin, by our plane-wave PAW DFT code. That relaxed the cell's atoms again at its volume, to 0.003 eV/Å, and found its force constants by perturbation theory, at 300 eV and Γ. They were interpolated to 4×4×4 wavevectors, with the long-ranged forces of the Born charges. A mode's diffusivity sums its couplings to the others by the heat flux, and we gave that sum's delta function a Gaussian's standard deviation of 0.43 meV, which is four spacings of the lower half of the modes. The modes have Bose–Einstein statistics, and the structure is frozen at every temperature. Anharmonicity, the long free paths of sound waves, any electrons' heat and a film's interfaces are left out.", "known_error": "It usually reads low, and it failed its check on changes. For about 35 chalcogenide glasses and films at room temperature, it gave a median of about 0.75 of the measured value, and 0.6 to 1.15 for eight in ten. Most bulk selenides read about 0.7, as did Ge₂Sb₂Te₅, the best-measured film, while one laboratory's films and two Te-rich glasses mostly read high. It followed the changes among bulk Ge–Ga–Se glasses, but among like tellurides it did worse than assuming none. Other temperatures are unchecked, and many such glasses soften or crystallise below 600 K.", "at_300_k_w_per_m_k": 0.133, "along_x_y_and_z_at_300_k_w_per_m_k": [0.104, 0.117, 0.176], "by_temperature_w_per_m_k": {"100 K": 0.119, "150 K": 0.126, "200 K": 0.129, "250 K": 0.131, "300 K": 0.133, "400 K": 0.134, "500 K": 0.134, "600 K": 0.135}}, "dielectric_response": {"method": "Perturbation theory in r²SCAN+rVV10 by our DFT code, on one shifted k-point, with the ions' part from the harmonic modes at Γ. One soft mode can dominate that part in a cell.", "known_error": "These weren't checked against measurements, and defect levels in a quenched cell's gap can inflate them. In 99 chalcogenide cells the electronic constant was a median 6% above that of a method in VASP, and the static one 9%.", "electronic_dielectric_constant": 5.54, "static_dielectric_constant": 7.69, "mean_born_charges_e": {"Ge": 2.27, "Se": -0.84, "Si": 2.27}}, "run_times": ["r²SCAN+rVV10 relaxation, perturbation theory with a field and Allen–Feldman sums in our DFT code (100 atoms): 934 s on 16 vCPUs (AMD EPYC)."]}